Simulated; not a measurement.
{"formula": "Ag4PaF10", "space_group": "I4/m", "property": "Bader charges", "method": {"name": "r²SCAN, with Bader's analysis of the density", "program": "our DFT code", "known_error": "In our tests on over 100 crystals, our DFT code's and VASP's mean charges of an element differed by 0.01 e in the median, and by about 0.3 e at most, in perchlorates, where our DFT code's match a calculation with all the electrons."}, "notes": ["A Bader charge is not an oxidation state: in a salt it's usually smaller, and in an alloy it also counts how the atoms share the space.", "Our own script averages the atoms' charges, and gives any maximum of the density on a bond between two like atoms of a non-metal or metalloid to those atoms.", "Electrons between the atoms, as in an electride, count as an atom's unless the density has a maximum there.", "The values leave out spin–orbit coupling.", "The remaining notes are on the crystal's structure and ground state.", "Few compounds of Pa have been made, so a missing competing phase is likelier than usual.", "Without a U, r²SCAN can turn an insulating oxide or halide with moments into a metal.", "r²SCAN can give a metal moments that are too large, or that the real one lacks, and can choose the wrong order."], "caution": "The crystal's structure or ground state is in some doubt; see the notes after the results.", "structure": {"cell": {"a": 8.889, "c": 5.561}, "sites": [["Ag", "8h", 0.1887, 0.4129, 0], ["Pa", "2a", 0, 0, 0], ["F", "4d", 0, 0.5, 0.25], ["F", "16i", 0.1134, 0.1678, 0.2311]], "relaxed_in": "r²SCAN", "starting_structure": "a calculated one from the Alexandria database"}, "values": {"mean_charges_e": {"Ag": 0.96, "Pa": 3.28, "F": -0.71}, "mean_basin_volumes_Å3": {"Ag": 18.0, "Pa": 14.8, "F": 13.3}}, "ground_state": {"method": "r²SCAN", "program": "our DFT code", "energy_above_hull_meV_per_atom": 17, "magnetic_order": "ferromagnetic", "kind_of_order_is_decided_in_this_method": false}, "notes_on_the_results": {"notes": ["The remaining notes are on the crystal's structure and ground state.", "The magnetic order is undecided, since the lowest states are too close to rank with confidence.", "The ground state's Fermi level lies less than 0.1 eV below a gap of about 2.2 eV, with 1 hole between them for every 15 atoms."]}, "run_times": {"this_property": ["Our DFT code, r²SCAN single point with Bader charges (15 atoms, 768 k-points, spin-polarised): 41 s on 16 vCPUs (Intel Xeon)."]}}